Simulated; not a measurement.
{"property": "adsorption energy", "adsorbate": "NH2", "adsorbate_name": "amino radical", "adsorbate_formula": "H2N", "surface": "bare TiC(100)", "series": ["Adsorption of NHx on bare TiC(100), changing the number of H", "Adsorption of NH2 on the bare (100) faces of cubic nitrides and carbides, changing the compound"], "definition": "The energy of the slab with one adsorbate, less those of the relaxed clean slab and the free adsorbate, so that a negative one means binding. It has no zero-point, thermal or spin–orbit term.", "method": "Plane-wave PAW DFT, with a dipole correction and Gaussian smearing of 0.2 eV, extrapolated to none. r²SCAN+rVV10 relaxed the slabs at a cutoff of 570 eV with a shifted 2×2 mesh, and their energies are single points with a Γ-centred 3×3 mesh. rev-vdW-DF2, vdW-DF2 and RPBE each relaxed the lowest structure and its references again, with no search of its own (so a looser form may be lower in it) and with the slab scaled to its own lattice, at 510 eV (570 for vdW-DF2). The free adsorbate is in a box, at Γ with 0.01 eV of smearing. The DFT code's cutoffs are the middle of a smooth edge, and its single points have its search for lower electronic states. The slab's runs have no spin, and that with the adsorbate was tested for a magnetic state.", "slab": "The slab was cut from the bulk crystal, with 4 atomic layers. The lowest 2 are held at the bulk's places. Its cell has 52 Ti and 52 C, and one adsorbate on one side, which is 0.82 per nm².", "search": "The learned potential PET-MAD with D3 and another learned potential proposed poses from 208 starts and 24 further moves. DFT took a few steps in 9 trials, and went on to relax 2. The search was for the whole molecule, and didn't look for its reactions, whose products may lie much lower. Starts were put in contact, so a barrier may lie between the gas and a structure here.", "known_errors": "Against 5 measured energies of small molecules on RuO₂, IrO₂ and TiN, r²SCAN+rVV10 failed our check. It missed them by 0.47 eV on average (41% of their mean), mostly binding too strongly. The other methods' errors in the energies were 31% in rev-vdW-DF2, 17% in vdW-DF2 and 36% in RPBE. Against the RPA on its own structures, on Cu, Ru, Mo and TiN, r²SCAN+rVV10 bound molecules more strongly by 0.42 eV on average (44%, in 38 cases), and atoms and radicals by 0.45 eV (12%, in 17). rev-vdW-DF2 did so by 21% and 13%. In 70 random cases, two searches that were at least as thorough as this one differed by over 0.05 eV in five (by up to 1.2 eV, or about 50%), and in a sixth only one of them found a minimum with the molecule whole. So a lower structure is missed in a few per cent or more. In 25 cases, 1.3 to 2 times the area moved the energy by 0.02 eV on average (1%), and 0.19 at most. On ten metallic faces two more held layers moved CO's and O's energies by 0.06 eV on average (2%), and by 0.13 at most.", "adsorption_energy_eV": {"r²SCAN+rVV10": -2.28, "rev-vdW-DF2": -2.41, "vdW-DF2": -1.89, "RPBE": -1.83}, "agreement": "The 4 functionals agree on the sign. They span 0.58 eV, or 25% of r²SCAN+rVV10's value.", "in_r²SCAN+rVV10": {"geometry": {"about": "A bond here is a distance within 0.4 Å of the sum of two covalent radii, or 0.3 Å with H.", "binding": "Its N is bonded to 1 C and 1 Ti of the surface.", "bonds_to_the_surface": {"adsorbate N (which had bonds to 2 H) to surface Ti (which had 5 C among its neighbours)": {"ang": [2.16], "bond_index_ICOBI": [0.36]}, "adsorbate N (which had bonds to 2 H) to surface C (which had bonds to 5 Ti)": {"ang": [1.49], "bond_index_ICOBI": [1.0]}}, "height_of_its_lowest_N_over_the_outermost_C_and_Ti_ang": 1.56, "its_most_changed_bonds_free_and_adsorbed_ang": {"N–H": [[1.026, 1.019], [1.026, 1.019]]}, "angles_free_and_adsorbed_deg": {"at its bonded N": [[102.8], [107.4]]}, "largest_move_in_the_slab_but_for_H_ang": {"C": 0.22}, "shortest_distance_to_its_periodic_images_ang": 9.41}, "parts_of_the_energy_eV": {"straining_the_slab": 0.4, "straining_the_adsorbate": 0.02, "joining_the_two_in_those_shapes": -2.7}, "rVV10's_term_within_the_whole_eV": -0.15, "bader_charges_e": {"net_on_the_adsorbate's_atoms": -0.39, "at_its_closest_bonds_before_and_after": {"surface Ti (which had 5 C among its neighbours)": [1.78, 1.79], "adsorbate N (which had bonds to 2 H)": [-0.67, -1.13], "surface C (which had bonds to 5 Ti)": [-1.74, -0.99]}}, "dipole_of_the_free_adsorbate_debye": 1.77, "work_function_clean_and_covered_eV": [4.51, 4.01], "d_band_centre_of_the_clean_site_from_the_fermi_level_eV": {"Ti": 1.78}, "moments_muB": {"free_adsorbate": 1.0, "clean_slab": 0.0, "slab_with_the_adsorbate": 0.0, "of_which_on_the_adsorbate_by_hirshfeld": 0.0}, "vibrations": {"about": "Harmonic and unscaled. The slab is fixed but for atoms bonded to the adsorbate (unless 6.5 or more times as heavy as their partner), so some modes are partly the slab's. The zero-point change is with all of it fixed. The adsorbed list has only modes with over 12% of their kinetic energy on the adsorbate, so it may lack the C–N stretching against the surface, in which mostly the slab's lighter atom moves. Modes against the surface are rough, and those under 100 cm⁻¹ aren't listed.", "free_per_cm": [3455, 3361, 1531], "adsorbed_per_cm": [3432, 3362, 1652, 1112, 954, 767, 540, 489, 448, 423, 242, 216, 136], "change_of_zero_point_energy_on_adsorption_eV": 0.22}, "structure": {"about": "In Å, from the slab's nearest atom, with z along the outward normal.", "cell_ang": [[11.016, 0.0, 0.0], [0.0, 11.016, 0.0], [0.0, 0.0, 24.0]], "adsorbate": ["N 0.73 0.14 1.29", "H 0.78 -0.69 1.88", "H 0.45 0.92 1.89"], "nearest_atoms_of_the_slab": ["C 0.00 0.00 0.00", "Ti 2.18 0.44 -0.28", "Ti 0.44 -2.18 -0.36", "Ti -0.43 2.18 -0.36", "C 2.56 -1.71 -0.22", "C 1.71 2.56 -0.23", "Ti -2.15 -0.43 -0.33", "C -1.69 -2.55 -0.23", "C -2.54 1.71 -0.23", "Ti 0.04 0.01 -2.44", "C 4.25 0.85 -0.22"]}}, "as_the_other_functionals_relaxed_it": {"rev-vdW-DF2": {"lattice_longer_by_percent": 0.0, "bond_from_its_N_to_Ti_ang": 2.17}, "vdW-DF2": {"lattice_longer_by_percent": 2.0, "bond_from_its_N_to_Ti_ang": 2.21}, "RPBE": {"lattice_longer_by_percent": 0.9, "bond_from_its_N_to_Ti_ang": 2.19}}, "orbital_levels_from_the_vacuum_eV": {"about": "An empty level within 1.2 eV of the vacuum is left out.", "r²SCAN+rVV10": {"free_adsorbate": {"highest_filled": -7.51, "lowest_empty": -3.56}}}, "runs_below": "They are those on the slab with its adsorbate, and any that ran out of memory. The references' had like inputs, and are left out with their warnings. The first steps were stopped after six on purpose, which the DFT code can call a failure.", "run_times": ["relaxations with a learned potential, and not DFT (107 atoms): 7 s on one shared H100.", "search for poses with the learned potential PET-MAD-S 1.6.0 and D3 (107 atoms): 287 s on 16 vCPUs (Intel Xeon).", "r²SCAN+rVV10 first steps from several poses in the DFT code, 3 runs (107 atoms): 124 to 522 s each on 8 vCPUs (AMD EPYC).", "r²SCAN+rVV10 relaxation (107 atoms): 157 s on 8 vCPUs (AMD EPYC).", "r²SCAN+rVV10 forces at displaced structures, for vibrations, in the DFT code (107 atoms): 4,436 s on 8 vCPUs (Intel Xeon).", "r²SCAN+rVV10 single point (107 atoms): 2,535 s on 16 vCPUs (Intel Xeon).", "rev-vdW-DF2 relaxation (107 atoms): 94 s on 8 vCPUs (AMD EPYC).", "rev-vdW-DF2 single point (107 atoms): 152 s on 8 vCPUs (Intel Xeon).", "vdW-DF2 relaxation (107 atoms): 259 s on 8 vCPUs (Intel Xeon).", "vdW-DF2 single point (107 atoms): 375 s on 8 vCPUs (Intel Xeon).", "RPBE relaxation (107 atoms): 194 s on 8 vCPUs (Intel Xeon).", "RPBE single point (107 atoms): 95 s on 8 vCPUs (AMD EPYC).", "run in the DFT code that needed more memory: 390 s on 8 vCPUs (AMD EPYC)."]}